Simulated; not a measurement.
{"material": "amorphous Zr₅₄La₄₆ oxide", "nominal_atomic_percent": {"La": 16.61, "O": 63.9, "Zr": 19.49}, "how_its_cells_were_made": "The learned potential PET-MAD-S 1.6 cooled 6 melts of about 97 atoms (starting temperature 3900 to 4500 K) at 87 to 270 K/ps, with its pressure corrected to DFT's, to 45% of their starting temperature, and then to 300 K in a few ps. VASP, in r²SCAN+rVV10 without spin, then relaxed each glass's atoms and volume at 0 K. Springs kept the hot anions from pairing. So fast a quench leaves more disorder than a real glass has, and the composition may really crystallise or unmix.", "cell": "Number 1 of 6. One cell's values scatter about the glass's.", "atoms_in_the_cell": {"La": 16, "O": 62, "Zr": 19}, "structure": {"method": "A learned potential's quench, last relaxed in r²SCAN+rVV10 by our DFT code.", "cubic_cell_side_angstrom": 11.181, "positions_angstrom": {"La": [[3.54, 8.96, 10.36], [9.64, 0.51, 1.12], [7.36, 9.86, 9.77], [5.58, 3.87, 6.71], [4.36, 0.23, 4.42], [5.57, 8.26, 6.67], [1.63, 6.6, 1.41], [7.31, 2.73, 10.17], [1.29, 3.02, 2.57], [5.21, 3.96, 1.76], [3.34, 4.3, 9.52], [7.62, 5.85, 4.56], [2.02, 9.02, 5.7], [10.71, 0.68, 4.79], [11.09, 4.06, 10.17], [0.47, 0.34, 8.55]], "O": [[9.81, 6.74, 3.99], [6.51, 10.23, 5.45], [9.44, 2.77, 0.1], [5.99, 4.03, 4.07], [1.49, 4.77, 8.15], [8.59, 1.58, 5.46], [1.7, 5.22, 3.57], [5.97, 7.39, 0.83], [7.38, 2.85, 1.8], [8.63, 10.42, 7.63], [6.17, 4.63, 10.89], [2.26, 8.22, 8.24], [1.2, 0.9, 1.06], [9.33, 9.53, 4.67], [7.65, 2.24, 7.88], [11.12, 4.59, 1.4], [5.62, 8.21, 9.05], [4.15, 6.03, 2.73], [10.94, 4.48, 5.97], [7.5, 0.57, 0.01], [5.97, 11.14, 8.22], [8.6, 9.29, 1.97], [4.99, 1.91, 0.07], [10.91, 2.07, 7.2], [3.86, 10.3, 6.59], [2.2, 10.65, 3.93], [11.03, 10.42, 2.69], [5.45, 10.07, 11.13], [3.21, 8.57, 1.62], [8.69, 3.78, 3.93], [6.9, 7.81, 3.29], [3.29, 4.05, 5.79], [7.87, 7.8, 6.42], [10.34, 2.13, 2.71], [2.94, 0.01, 9.57], [8.4, 7.79, 10.57], [10.06, 10.3, 10.32], [5.07, 5.42, 8.48], [11.12, 7.53, 6.25], [2.89, 3.46, 0.77], [1.04, 7.95, 3.43], [9.35, 4.11, 8.78], [5.87, 1.66, 5.65], [1.23, 2.28, 4.74], [10.3, 7.45, 1.3], [2.34, 1.43, 7.14], [0.14, 10.31, 6.55], [1.14, 9.02, 0.29], [4.05, 8.07, 4.52], [5.23, 1.73, 2.88], [5.33, 6.11, 5.72], [10.43, 8.11, 8.53], [8.1, 5.55, 1.92], [7.66, 0.46, 2.93], [7.78, 4.6, 6.45], [3.53, 0.09, 1.37], [5.52, 10.02, 2.81], [3.73, 6.43, 10.67], [4.54, 2.55, 8.49], [2.1, 6.56, 5.92], [1.51, 2.32, 9.81], [0.6, 6.53, 10.15]], "Zr": [[7.96, 7.4, 1.32], [0.31, 6.04, 4.83], [7.17, 2.36, 3.89], [9.22, 3.82, 1.97], [9.22, 3.38, 6.97], [4.85, 7.98, 2.6], [2.88, 1.49, 11.17], [7.44, 9.8, 3.7], [1.52, 3.16, 6.49], [7.3, 0.56, 6.77], [10.54, 8.33, 10.56], [0.94, 6.84, 8.05], [1.83, 10.25, 1.97], [10.34, 8.53, 3.06], [4.03, 0.65, 8.0], [5.66, 6.44, 10.1], [9.54, 8.82, 6.73], [5.79, 0.4, 1.23], [3.6, 5.84, 4.74]]}}, "density": {"method": "The volume that VASP's r²SCAN+rVV10 gave after the learned potential's quench.", "known_error": "It was 4% from the measured density (root mean square) in 45 oxide glasses and dense films.", "g_per_cm3": 5.88}, "thermal_conductivity": {"method": "Calculated by the harmonic theory of Allen and Feldman, in r²SCAN+rVV10 without spin, by our plane-wave PAW DFT code. That relaxed the cell's atoms again at its volume, to 0.003 eV/Å, and found its force constants by perturbation theory, at 500 eV and Γ. They were interpolated to 4×4×4 wavevectors, with the long-ranged forces of the Born charges. A mode's diffusivity sums its couplings to the others by the heat flux, and we gave that sum's delta function a Gaussian's standard deviation of 1 meV, which is four spacings of the lower half of the modes. The modes have Bose–Einstein statistics, and the structure is frozen at every temperature. Anharmonicity, the long free paths of sound waves, any electrons' heat and a film's interfaces are left out.", "known_error": "It usually reads low, and it failed its check on films. For about 55 bulk oxide glasses at room temperature, it gave a median 0.8 of the measured value, and 0.65 to 1.1 for eight in ten. About a quarter of those were measured as diffusivities, which we multiplied by our own heat capacities. For 19 oxide and nitride films the median was 0.8 too, but that range was 0.5 to 1.6, and it predicted the changes between one laboratory's films no better than assuming none. In–Zn and In–Ga–Zn oxides read 0.45 to 0.75, and no oxide of Hf or Zr could be checked. Other temperatures are nearly unchecked, and the cold values can be much lower still, as Si₃N₄'s was at 100 K.", "at_300_k_w_per_m_k": 0.801, "along_x_y_and_z_at_300_k_w_per_m_k": [0.815, 0.808, 0.781], "by_temperature_w_per_m_k": {"100 K": 0.414, "150 K": 0.569, "200 K": 0.678, "250 K": 0.751, "300 K": 0.801, "400 K": 0.86, "500 K": 0.892, "600 K": 0.911}}, "dielectric_response": {"method": "Perturbation theory in r²SCAN+rVV10 by our DFT code, on a shifted 2×2×2 mesh, with the ions' part from the harmonic modes at Γ. One soft mode can dominate that part in a cell.", "known_error": "These weren't themselves checked against measurements. In 356 oxide cells both constants were a median 2% above those of a method in VASP, whose static constant erred by about 25% against measured oxides. That one was 1.6 to 1.8 times too high for five of nine films with much La or Zr, and only 0.4 to 0.6 of the four highest measured constants, those of Nb₂O₅, SrTa₂O₆, LaLuO₃ and a bismuth borate.", "electronic_dielectric_constant": 4.43, "static_dielectric_constant": 24.8, "mean_born_charges_e": {"La": 4.22, "O": -2.62, "Zr": 5.0}}, "notes_on_the_results": {"remarks": ["1 of the 6 melts showed Bragg peaks at first, and ended amorphous only when cooled again, faster."]}, "run_times": ["r²SCAN+rVV10 relaxation, perturbation theory with a field and Allen–Feldman sums in our DFT code (97 atoms): 631 s on 16 vCPUs (AMD EPYC)."]}